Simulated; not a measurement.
{"formula": "Ag5SbS4", "space_group": "Cmc2_1", "property": "the band gap in the modified Becke–Johnson potential, a semilocal stand-in for a hybrid", "method": {"name": "the mBJ potential, starting from the crystal as relaxed in r²SCAN", "program": "VASP 6.6.1", "run_in": "mBJ", "in_general": "Tran and Blaha's potential (2009) is made for gaps. It is self-consistent on the ground state's structure and magnetic order, without spin–orbit coupling. In our tests against measured gaps, it erred by 0.2 eV without bias for 29 common s–p semiconductors, where r²SCAN was 0.55 too low. mBJ averaged 0.7 too low for wide-gap insulators, 0.4 for empty d shells and 1.3 for copper(I). Open d shells can be far off. VASP gives the potential and its levels, and our own scripts find the band edges.", "caveats": ["The authors of mBJ fitted its two parameters to the measured band gaps of 23 solids, and this crystal may have been among them."]}, "structure": {"cell": {"a": 7.79, "b": 12.387, "c": 8.811}, "sites": [["Ag", "4a", 0, 0.1426, 0], ["Ag", "8b", 0.1927, 0.0592, 0.3485], ["Ag", "8b", 0.1845, 0.3776, 0.161], ["Sb", "4a", 0, 0.3267, 0.5645], ["S", "4a", 0, 0.0254, 0.6522], ["S", "4a", 0, 0.4843, 0.9713], ["S", "8b", 0.2318, 0.2659, 0.3974]], "relaxed_in": "r²SCAN", "starting_structure": "a measured one from the Crystallography Open Database"}, "values": {"band_gap_in_mBJ_in_eV": 1.43, "excess_of_the_least_direct_gap_over_the_band_gap_in_mBJ_in_eV": 0.02}, "notes_on_the_results": {"notes": ["Band gap in mBJ, by VASP, on the structure that r²SCAN gave: 1.43 eV, indirect, from a point near k = (0, 0.22, 0) to Γ. At their nearest, the two edges' k-points lie 0.11 Å⁻¹ apart. The least direct gap is 1.45 eV, at Γ. Here k is in the reciprocal axes of the conventional cell.", "The potential's strength c, which follows from the cell's mean of |∇ρ|/ρ, is 1.27. Becke and Johnson's own potential has c = 1.", "Band gap in r²SCAN itself, by our DFT code in the ground state: 1.01 eV, direct, at Γ."]}, "run_times": {"this_calculation": ["VASP, mBJ ground state and band-edge search (20 atoms, 36 k-points): 16 min on 16 vCPUs (AMD EPYC)."]}}